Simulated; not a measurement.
{"material": "amorphous SiO₂/largely crystalline HfO₂ with an oxide layer of 75% Ta and 25% Dy", "family": "dipole layers between amorphous silica and largely crystalline hafnia", "design": {"dopant": "Dy", "codopant": "Ta", "share": 75}, "added_cations_1e14_per_cm2": {"Dy": 1.81, "Ta": 5.44}, "method": "Learned potentials made this structure. NEP89 quenched the two films, and PET-MAD relaxed them, and then, with every mass set to 25 u, melted the middle of the stack at 5000 K, held it at 3200 K for 4.5 ps, cooled it to 1400 K in 9 ps and then to 100 K, and relaxed it. r²SCAN in our DFT code at 500 eV (PAW, Γ point, dipole correction) then relaxed it for up to 12 steps, towards 0.12 eV/Å. Atoms tagged 0 stayed where the potentials put them, and those tagged 2 moved as one body. The undoped stacks' and crystalline oxides' values were calculated beforehand in our DFT code, with the same PAW files. A threshold shift is the vacuum step of a blank, which is the same stack with a layer of HfO₂, less this stack's. The learned potential is poor for open 4f shells, so it melted Y in place of Dy, and only the DFT relaxation tells the two apart. There Dy is trivalent, with its 4f electrons held in the core, so their levels are left out of the gap.", "check_against_measurements": "This method missed its check: for six elements, differences between mean shifts were 0.32 V off, where 0.25 was allowed and predicting no change gives 0.44. That supports a large change's direction, and not its size. The other quantities are unchecked. Measured with Dy alone, in other stacks: about −0.25 V from a 1 nm cap, of which an unknown share reached the interface (Van Elshocht et al., Journal of Vacuum Science and Technology B 27, 209, 2009).", "limits": "There is no silicon channel, gate metal or fixed charge, and the layer was put at the interface by hand. The potentials have no explicit long-range electrostatics. PET-MAD's energies favour large dipoles more than r²SCAN's do, so it probably exaggerates differences between layers. The slab's free faces can set its gap. The melt's height is fixed by an assumed volume for each oxide, which the added thickness mostly repeats.", "note": "This is one small glass. Its step scatters from glass to glass by 0.6 to 1.2 V, depending on the layer, so only the mean of many is a prediction. A state's shares are as our DFT code divides it among the atoms, and another division would give other shares.", "caution": "Some of these results are doubtful; see the notes after them.", "zero_of_the_shifts": "The blank only adds HfO₂ to HfO₂, which should shift nothing, yet its vacuum step lies 0.26 ± 0.05 V from that of the stack with no layer, for an unknown cause. So the zero of these shifts is unsure by about that much, and those from the blank were mostly more negative than the measured ones. This layer's mean shift is negative from the blank and positive from the stack with no layer, so the calculation doesn't show which way it moves a threshold.", "threshold_shift_of_all_cells_V": {"mean": -0.129, "standard_error": 0.079, "cells": 127, "mean_from_the_stack_with_no_layer": 0.136}, "r2SCAN": {"vacuum_step_hafnia_less_silica_eV": -2.399, "slab_gap_eV": 2.862, "highest_filled_state_shares": {"Si": 0.04, "O": 0.94, "Hf": 0.0, "Ta": 0.0, "Dy": 0.01}, "lowest_empty_state_shares": {"Si": 0.0, "O": 0.35, "Hf": 0.2, "Ta": 0.45, "Dy": 0.0}, "threshold_shift_V": 0.616, "largest_force_left_eV_per_angstrom": 0.071, "dopants": {"Dy": {"effective_coordination_number": 4.59, "oxygen_bond_angstrom": 2.206, "share_of_its_oxygens_on_Si": 0.6, "share_of_its_oxygens_on_Hf": 0.6}, "Ta": {"effective_coordination_number": 5.06, "oxygen_bond_angstrom": 1.94, "share_of_its_oxygens_on_Si": 0.22, "share_of_its_oxygens_on_Hf": 0.67}}, "Si_O_Si_bridges": 41, "oxygens_on_one_Si": 14, "O_O_bonds": 0}, "structure_from_the_learned_potentials": {"cell_angstrom": [10.5, 10.5, 30.0], "elements": "Si Si Si O O Si O Si O O O O O Si O Si O Si O O O Si O O Si O O O O O Si Si Si O Si Si O Si O O O O Si O Si O O O O O Si Si O O O Si Si O O O Si O O Si O O O O O O O O O O Hf O Hf Hf Hf O O Hf O O O O O O Hf Hf O Hf Hf O O Hf Hf O O Hf Hf Hf O O O Hf O Hf O Hf Hf O O O O O Hf O O Hf O O O O O O O O O O Hf O O O O O Hf O O Hf O O O Hf Ta O O Ta O O O O O O O O O Ta Dy Ta O Ta O O O Ta O O Dy O", "tags": "01111111100001010101110111110010001100111110011111000000000100001001011121112222112112211221212212122121211122121112112211112121121122212122222111111111111111111111111111", "positions_angstrom": [[6.223, 4.49, 6.743], [6.231, 4.273, 9.828], [8.434, 2.479, 10.719], [4.622, 0.862, 13.358], [9.471, 5.626, 15.632], [1.169, 5.592, 11.011], [1.061, 4.838, 9.594], [10.228, 9.489, 14.884], [0.108, 5.215, 12.181], [4.187, 0.811, 6.092], [7.568, 8.087, 6.194], [6.368, 3.982, 8.271], [7.666, 4.291, 5.995], [5.484, 6.878, 12.767], [9.73, 7.758, 7.675], [3.756, 1.442, 12.112], [4.166, 2.169, 8.286], [6.444, 1.08, 17.087], [9.373, 4.705, 7.929], [9.993, 0.113, 18.781], [2.21, 0.947, 12.404], [1.503, 10.016, 12.511], [4.89, 8.663, 6.547], [9.278, 8.311, 14.324], [5.926, 0.533, 14.265], [6.916, 5.68, 10.042], [8.128, 7.715, 10.83], [7.004, 1.785, 14.201], [3.679, 10.112, 8.386], [10.27, 10.38, 7.402], [7.458, 0.115, 9.537], [9.988, 9.17, 8.416], [6.169, 7.696, 7.003], [6.127, 0.39, 8.568], [6.775, 7.273, 10.139], [4.013, 4.509, 11.686], [9.416, 6.224, 5.645], [9.2, 7.764, 6.14], [9.594, 3.493, 10.262], [2.655, 5.385, 11.6], [4.278, 7.472, 13.766], [0.135, 9.649, 11.586], [1.127, 8.663, 10.599], [8.571, 9.499, 9.093], [10.389, 3.931, 8.942], [5.54, 7.53, 11.263], [8.376, 1.459, 9.484], [6.976, 3.199, 10.799], [0.816, 7.124, 10.72], [5.4, 0.513, 15.9], [9.216, 4.729, 6.299], [3.746, 9.859, 6.766], [6.428, 7.874, 8.626], [5.076, 3.48, 6.137], [2.205, 9.547, 6.225], [0.645, 10.102, 6.069], [0.906, 2.618, 6.4], [0.977, 9.071, 9.036], [0.717, 1.18, 5.597], [4.662, 4.331, 10.225], [3.995, 2.358, 6.666], [5.842, 6.102, 6.704], [2.51, 2.918, 6.274], [4.596, 0.791, 9.048], [4.275, 0.987, 10.639], [0.59, 2.769, 8.02], [10.373, 3.712, 5.723], [2.419, 9.021, 11.548], [10.183, 8.895, 5.374], [6.653, 9.693, 13.946], [7.012, 10.353, 11.036], [5.044, 5.303, 12.653], [9.729, 4.659, 22.804], [8.884, 1.861, 12.171], [6.178, 1.744, 20.425], [7.289, 3.274, 19.908], [0.98, 0.524, 23.097], [6.229, 8.432, 24.194], [2.725, 3.186, 24.196], [6.229, 9.906, 22.804], [2.617, 10.043, 18.41], [9.918, 1.653, 20.31], [6.228, 1.934, 22.611], [2.774, 2.543, 18.73], [7.613, 4.756, 17.48], [4.477, 1.889, 24.569], [0.979, 1.894, 24.569], [9.57, 0.505, 14.761], [8.523, 9.132, 18.198], [9.728, 3.188, 24.196], [2.73, 9.909, 22.81], [9.676, 6.664, 20.346], [6.226, 3.184, 24.195], [1.366, 1.312, 16.46], [0.979, 7.142, 24.569], [9.732, 8.437, 24.198], [2.809, 4.499, 17.748], [2.729, 1.936, 22.61], [6.955, 7.125, 13.422], [4.478, 0.522, 23.095], [4.476, 5.771, 23.089], [7.85, 6.852, 15.262], [6.232, 7.182, 22.607], [4.551, 6.03, 21.04], [7.974, 1.889, 24.567], [10.039, 1.151, 16.926], [4.816, 3.3, 20.716], [2.781, 10.006, 20.389], [7.98, 7.139, 24.562], [0.978, 5.776, 23.093], [6.07, 7.836, 20.596], [0.975, 4.336, 24.622], [7.62, 8.872, 19.917], [1.128, 0.567, 20.961], [9.694, 5.196, 19.096], [4.477, 4.33, 24.617], [2.664, 3.015, 20.649], [0.995, 6.093, 21.03], [9.735, 1.938, 22.612], [2.729, 8.435, 24.196], [2.331, 8.232, 16.172], [4.378, 0.625, 20.977], [8.028, 0.932, 20.951], [10.002, 7.817, 18.705], [7.977, 4.332, 24.618], [0.711, 3.117, 20.718], [9.731, 9.909, 22.809], [7.834, 6.035, 20.99], [0.348, 3.085, 14.032], [6.228, 4.656, 22.804], [1.357, 8.52, 17.971], [7.873, 0.336, 17.16], [4.48, 7.137, 24.562], [2.727, 7.186, 22.609], [9.739, 7.188, 22.61], [2.727, 4.84, 19.802], [7.977, 5.771, 23.091], [1.574, 8.382, 20.168], [2.726, 4.658, 22.807], [7.978, 0.521, 23.096], [4.481, 9.579, 24.621], [7.977, 9.581, 24.621], [0.981, 9.584, 24.626], [6.101, 4.831, 20.032], [10.432, 4.831, 14.006], [9.193, 2.812, 15.999], [6.62, 2.61, 16.652], [2.754, 6.744, 20.355], [8.577, 4.183, 13.706], [10.398, 9.382, 16.529], [3.697, 3.044, 12.274], [4.035, 3.3, 16.458], [1.139, 9.554, 14.023], [0.932, 4.486, 17.096], [2.447, 6.812, 18.444], [6.28, 5.562, 15.405], [4.983, 4.655, 18.344], [2.98, 6.922, 15.045], [3.353, 1.26, 17.051], [5.811, 4.3, 16.679], [6.178, 6.688, 19.14], [8.804, 2.344, 14.036], [4.099, 8.399, 20.428], [9.701, 2.603, 18.43], [5.645, 0.997, 18.497], [9.493, 4.304, 17.457], [3.686, 5.766, 16.245], [1.511, 6.005, 14.373], [8.062, 9.072, 12.402], [7.693, 8.004, 16.801]]}, "structure_after_r2SCAN": {"cell_angstrom": [10.5, 10.5, 30.0], "elements": "Si Si Si O O Si O Si O O O O O Si O Si O Si O O O Si O O Si O O O O O Si Si Si O Si Si O Si O O O O Si O Si O O O O O Si Si O O O Si Si O O O Si O O Si O O O O O O O O O O Hf O Hf Hf Hf O O Hf O O O O O O Hf Hf O Hf Hf O O Hf Hf O O Hf Hf Hf O O O Hf O Hf O Hf Hf O O O O O Hf O O Hf O O O O O O O O O O Hf O O O O O Hf O O Hf O O O Hf Ta O O Ta O O O O O O O O O Ta Dy Ta O Ta O O O Ta O O Dy O", "tags": "01111111100001010101110111110010001100111110011111000000000100001001011121112222112112211221212212122121211122121112112211112121121122212122222111111111111111111111111111", "positions_angstrom": [[6.223, 4.49, 6.743], [6.282, 4.285, 9.823], [8.455, 2.464, 10.665], [4.676, 0.885, 13.321], [9.563, 5.67, 15.528], [1.231, 5.617, 10.96], [1.071, 4.862, 9.554], [10.305, 9.533, 14.787], [0.179, 5.218, 12.125], [4.187, 0.811, 6.092], [7.568, 8.087, 6.194], [6.368, 3.982, 8.271], [7.666, 4.291, 5.995], [5.559, 6.933, 12.715], [9.73, 7.758, 7.675], [3.803, 1.495, 12.096], [4.166, 2.169, 8.286], [6.541, 1.157, 16.973], [9.373, 4.705, 7.929], [10.109, 0.192, 18.655], [2.255, 1.015, 12.388], [1.57, 10.076, 12.46], [4.89, 8.663, 6.547], [9.38, 8.338, 14.236], [6.013, 0.565, 14.178], [7.007, 5.674, 10.037], [8.182, 7.733, 10.791], [7.078, 1.823, 14.102], [3.679, 10.112, 8.386], [10.27, 10.38, 7.402], [7.471, 0.139, 9.501], [9.988, 9.17, 8.416], [6.169, 7.696, 7.003], [6.127, 0.39, 8.568], [6.832, 7.266, 10.108], [4.074, 4.555, 11.675], [9.416, 6.224, 5.645], [9.2, 7.764, 6.14], [9.617, 3.494, 10.268], [2.716, 5.417, 11.543], [4.374, 7.585, 13.692], [0.187, 9.692, 11.57], [1.171, 8.692, 10.587], [8.571, 9.499, 9.093], [10.389, 3.931, 8.942], [5.586, 7.54, 11.202], [8.389, 1.482, 9.402], [7.005, 3.188, 10.788], [0.882, 7.157, 10.74], [5.495, 0.568, 15.811], [9.216, 4.729, 6.299], [3.746, 9.859, 6.766], [6.428, 7.874, 8.626], [5.076, 3.48, 6.137], [2.205, 9.547, 6.225], [0.645, 10.102, 6.069], [0.906, 2.618, 6.4], [0.977, 9.071, 9.036], [0.717, 1.18, 5.597], [4.72, 4.372, 10.222], [3.995, 2.358, 6.666], [5.842, 6.102, 6.704], [2.51, 2.918, 6.274], [4.596, 0.791, 9.048], [4.3, 1.013, 10.634], [0.59, 2.769, 8.02], [10.373, 3.712, 5.723], [2.479, 9.092, 11.492], [10.183, 8.895, 5.374], [6.736, 9.718, 13.884], [7.055, 10.417, 11.017], [5.086, 5.361, 12.655], [9.832, 4.777, 22.65], [8.943, 1.811, 12.09], [6.289, 1.85, 20.277], [7.391, 3.368, 19.724], [1.083, 0.642, 22.943], [6.332, 8.55, 24.04], [2.828, 3.303, 24.042], [6.332, 10.024, 22.651], [2.725, 10.142, 18.26], [10.033, 1.748, 20.161], [6.331, 2.051, 22.457], [2.896, 2.632, 18.574], [7.707, 4.844, 17.315], [4.58, 2.007, 24.415], [1.081, 2.012, 24.415], [9.651, 0.543, 14.646], [8.622, 9.211, 18.061], [9.831, 3.305, 24.042], [2.833, 10.027, 22.657], [9.776, 6.734, 20.188], [6.328, 3.302, 24.042], [1.46, 1.37, 16.305], [1.082, 7.26, 24.416], [9.834, 8.554, 24.044], [2.899, 4.584, 17.599], [2.832, 2.054, 22.457], [7.044, 7.186, 13.331], [4.581, 0.64, 22.942], [4.579, 5.888, 22.936], [7.945, 6.908, 15.153], [6.334, 7.3, 22.453], [4.659, 6.133, 20.882], [8.077, 2.007, 24.414], [10.142, 1.222, 16.805], [4.932, 3.405, 20.574], [2.895, 10.108, 20.23], [8.082, 7.257, 24.409], [1.081, 5.893, 22.94], [6.172, 7.922, 20.424], [1.077, 4.454, 24.469], [7.702, 8.983, 19.767], [1.236, 0.659, 20.814], [9.791, 5.287, 18.94], [4.58, 4.448, 24.463], [2.787, 3.116, 20.494], [1.102, 6.195, 20.881], [9.837, 2.056, 22.459], [2.832, 8.552, 24.042], [2.383, 8.289, 16.048], [4.479, 0.74, 20.832], [8.134, 1.037, 20.806], [10.11, 7.912, 18.595], [8.08, 4.449, 24.465], [0.834, 3.201, 20.573], [9.834, 10.026, 22.656], [7.913, 6.139, 20.836], [0.448, 3.074, 13.927], [6.33, 4.774, 22.65], [1.455, 8.63, 17.84], [7.97, 0.415, 17.035], [4.583, 7.255, 24.409], [2.83, 7.304, 22.455], [9.842, 7.306, 22.456], [2.833, 4.936, 19.651], [8.08, 5.889, 22.938], [1.69, 8.492, 20.03], [2.828, 4.776, 22.654], [8.081, 0.638, 22.942], [4.584, 9.697, 24.467], [8.08, 9.698, 24.468], [1.084, 9.702, 24.472], [6.208, 4.929, 19.862], [10.56, 4.827, 13.938], [9.28, 2.868, 15.89], [6.703, 2.686, 16.532], [2.856, 6.847, 20.2], [8.685, 4.205, 13.604], [10.467, 9.452, 16.43], [3.768, 3.094, 12.282], [4.109, 3.384, 16.292], [1.233, 9.586, 13.967], [1.032, 4.565, 16.929], [2.542, 6.914, 18.303], [6.366, 5.635, 15.262], [5.078, 4.722, 18.196], [3.07, 6.99, 14.936], [3.445, 1.338, 16.883], [5.876, 4.372, 16.52], [6.27, 6.785, 18.965], [8.88, 2.374, 13.922], [4.201, 8.495, 20.247], [9.828, 2.686, 18.294], [5.75, 1.081, 18.383], [9.578, 4.375, 17.302], [3.816, 5.858, 16.142], [1.639, 6.003, 14.286], [8.157, 9.13, 12.322], [7.811, 8.052, 16.695]]}, "notes_on_the_results": {"known_limit": "Where our DFT code holds a lanthanide's 4f shell in the core, it uses pslibrary's PAW files with an added f projector. That projector was set by agreement with VASP, so a repeat in VASP isn't wholly independent. "}, "run_times": ["melt and quench of 2 cells with the learned potential PET-MAD, 64 runs (170 atoms): 2,599 to 6,915 s each on 4 vCPUs (AMD EPYC, Intel Xeon).", "r²SCAN relaxation in our DFT code, 128 runs (170 atoms): 125 to 1,267 s each on 16 vCPUs (AMD EPYC, Intel Xeon).", "HSE06 single point in our DFT code, 4 runs (170 atoms): 543 to 1,200 s each on 16 vCPUs (AMD EPYC, Intel Xeon)."]}